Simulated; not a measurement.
{"formula": "C12H23NO4", "space_group": "Cc", "property": "spin–orbit splittings at the band edges", "method": {"name": "r²SCAN with spin–orbit coupling", "program": "dft", "known_error": "In our tests on 11 semiconductors with no atom heavier than tellurium, r²SCAN's split-off energies were typically 5% under the measured ones (in Carrier and Wei, arXiv:cond-mat/0403409), while its gaps are usually too narrow, and its spin splittings have had only one test against measurement (Sakano et al., arXiv:1205.3005)."}, "notes": ["The bands, and so the gap, were made self-consistent with spin–orbit coupling, with no atom moved.", "Coordinates of k are in the reciprocal axes of the conventional cell.", "The remaining notes are on the crystal's structure and ground state.", "In a crystal of molecules, the gap in r²SCAN+rVV10 was typically 35 to 45% narrower than by G₀W₀ in our tests."], "structure": {"cell": {"a": 13.281, "b": 10.957, "c": 9.526, "beta": 113.91}, "sites": [["C", "4a", 0, 0.0067, 0], ["C", "4a", 0.0448, 0.4128, 0.3291], ["C", "4a", 0.0596, 0.2124, 0.9276], ["C", "4a", 0.0875, 0.106, 0.0394], ["C", "4a", 0.1219, 0.4085, 0.4977], ["C", "4a", 0.1557, 0.281, 0.5609], ["C", "4a", 0.2398, 0.2809, 0.7266], ["C", "4a", 0.2691, 0.1519, 0.7872], ["C", "4a", 0.3306, 0.3716, 0.3303], ["C", "4a", 0.3463, 0.1439, 0.9538], ["C", "4a", 0.3555, 0.2362, 0.3527], ["C", "4a", 0.3851, 0.4494, 0.475], ["H", "4a", 0.0311, 0.1842, 0.8077], ["H", "4a", 0.0264, 0.0608, 0.5923], ["H", "4a", 0.0826, 0.4562, 0.5633], ["H", "4a", 0.0818, 0.2321, 0.5523], ["H", "4a", 0.1053, 0.1426, 0.1541], ["H", "4a", 0.1326, 0.2694, 0.9537], ["H", "4a", 0.1643, 0.0655, 0.0442], ["H", "4a", 0.1939, 0.4638, 0.5106], ["H", "4a", 0.1876, 0.2312, 0.4881], ["H", "4a", 0.1953, 0.0993, 0.7727], ["H", "4a", 0.207, 0.3317, 0.7978], ["H", "4a", 0.2408, 0.3791, 0.286], ["H", "4a", 0.307, 0.1017, 0.7215], ["H", "4a", 0.3151, 0.3286, 0.7374], ["H", "4a", 0.3132, 0.1942, 0.4173], ["H", "4a", 0.3287, 0.1908, 0.2417], ["H", "4a", 0.3353, 0.4693, 0.9662], ["H", "4a", 0.3534, 0.4066, 0.2394], ["H", "4a", 0.3884, 0.3982, 0.5759], ["H", "4a", 0.4227, 0.0264, 0.1161], ["H", "4a", 0.486, 0.1207, 0.3943], ["H", "4a", 0.4948, 0.4574, 0.897], ["H", "4a", 0.4908, 0.191, 0.5558], ["O", "4a", 0.0032, 0.4825, 0.7783], ["O", "4a", 0.0271, 0.3191, 0.2484], ["O", "4a", 0.3665, 0.0295, 1.0025], ["O", "4a", 0.3854, 0.2324, 0.0357], ["N", "4a", 0.4746, 0.2042, 0.4397]], "relaxed_in": "r²SCAN+rVV10", "starting_structure": "a measured one from the Crystallography Open Database"}, "values": {"r²SCAN_gap_without_the_coupling_eV": 5.41, "r²SCAN_gap_with_the_coupling_eV": 5.41, "valence_top_at": "near k = (0.38, 0.54, 0.04)", "conduction_bottom_at": "Γ", "valence_spin_splitting_meV": 0, "valence_spin_splitting_coefficient_α_eV_Å": "under 0.05", "conduction_spin_splitting_meV": 0, "conduction_spin_splitting_coefficient_α_eV_Å": "under 0.05"}, "ground_state": {"method": "r²SCAN+rVV10", "program": "dft", "energy_above_hull_meV_per_atom": 84, "magnetic_order": "none"}, "notes_on_the_results": {"notes": ["Without the coupling, neither edge is a threefold level that lies clear of the other bands, so no split-off energy is given.", "Spins at the valence edge: the band's two branches lie within 1 meV of each other. Near the zone-boundary point k = (0.5, 0.5, 0) they have no splitting that is linear in k, or one with a coefficient under 0.05 eV Å. The fit gives about 0.006, which is too small to be resolved here.", "Spins at the conduction edge: the band's two branches lie within 1 meV of each other. Near Γ they have no splitting that is linear in k, or one with a coefficient under 0.05 eV Å.", "The remaining notes are on the crystal's structure and ground state.", "Its volume ends 5% smaller than in the measured structure from which it began. The calculation leaves out thermal and zero-point expansion."]}, "run_times": {"this_property": ["r²SCAN single point, 2 runs (80 atoms): 5 s (18 k-points) and 12 s (60 k-points) on 16 vCPUs (AMD EPYC).", "r²SCAN single point with band energies, 3 runs (80 atoms, 18 k-points): from 30 s (bands at 15 k-points) to 82 s (bands at 51 k-points) on 16 vCPUs (Intel Xeon), summing to 3.1 min.", "r²SCAN+SOC single point with band energies (80 atoms, 18 k-points, with a search for the band edges over many further k-points): 3.8 min on 16 vCPUs (Intel Xeon).", "Together these used 1.9 vCPU-hours."]}}